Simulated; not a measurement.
{"formula": "PrBi2O4Cl", "space_group": "P4/mmm", "property": "Seebeck coefficient against doping and temperature", "of": {"carriers": "holes"}, "method": {"name": "Boltzmann equation at a constant relaxation time, on r²SCAN's bands with spin–orbit coupling", "program": "VASP 6.6.1 and BoltzTraP2 26.3.1", "known_error": "In our only tests with gaps over 1 eV in r²SCAN, on three oxides and TiCoSb, whose gaps reach 2.2 eV, it fell short of all 14 measured coefficients, typically by a third."}, "notes": ["The bands are VASP's, with its own PAW files, since our DFT code can't give spin–orbit coupling with the PAW files that we made to hold 4f in the core. So their gap without the coupling can differ from the ground state's.", "BoltzTraP2 interpolated the bands from 173 k-points that symmetry leaves distinct, and misses further points near the edges by about 1 meV.", "Each mass is that of one parabolic band with as many holes and the same conductivity or Seebeck coefficient.", "The values without an axis are for grains of all orientations side by side.", "While one sign of carrier conducts, the coefficient depends on how the relaxation time changes with energy, and not on its length. The second set of values has scattering in proportion to the density of states, which in doped crystals missed measurements by more, nearly always falling short, and sometimes had the wrong sign.", "Doping only moves the Fermi level in the static crystal's bands, which is crude at 10²¹ per cm³. Phonon drag and polarons are left out, and whether the crystal can be so doped or so heated isn't calculated.", "The remaining notes are on the crystal's structure and ground state.", "Pr is calculated as trivalent, with its 4f electrons held in the core, so their moment and levels are left out. Its PAW file is pslibrary's, regenerated with an added f projector that was set by agreement with VASP.", "Pr's filled 4f level can really lie above the anions' bands, and narrow the gap greatly.", "The gap in r²SCAN is typically 20 to 30% too narrow, by our tests.", "With spin–orbit coupling a gap in r²SCAN is usually too narrow, so it needn't be nearer the real one than the gap without.", "The ground state's values with spin–orbit coupling are our DFT code's without it, plus the changes that VASP finds in r²SCAN, since our DFT code can't add it with our PAW files that hold 4f electrons in the core."], "caution": "Some of these results are doubtful; see the notes after them.", "values": {"net_doping_per_cm3": [1e+18, 1e+19, 1e+20, 1e+21], "seebeck_coefficient_microvolt_per_K": {"300 K": [599, 402, 213, 88], "600 K": [715, 517, 322, 155], "900 K": [776, 579, 382, 196]}, "seebeck_coefficient_with_scattering_by_density_of_states_microvolt_per_K": {"300 K": [538, 341, 154, 9], "600 K": [632, 434, 239, 72], "900 K": [687, 499, 303, 124]}, "seebeck_coefficient_by_axis_microvolt_per_K": {"a": {"300 K": [600, 402, 214, 94], "600 K": [721, 523, 329, 163], "900 K": [784, 586, 389, 203]}, "c": {"300 K": [598, 401, 210, 63], "600 K": [689, 491, 295, 118], "900 K": [743, 545, 348, 160]}}, "conductivity_over_relaxation_time_1e18_per_ohm_m_s": {"300 K": [0.023, 0.23, 2.3, 18], "600 K": [0.019, 0.19, 1.8, 16], "900 K": [0.015, 0.15, 1.5, 13]}, "conductivity_over_relaxation_time_by_axis_1e18_per_ohm_m_s": {"a": {"300 K": [0.027, 0.27, 2.7, 22], "600 K": [0.022, 0.22, 2.2, 19], "900 K": [0.018, 0.18, 1.8, 17]}, "c": {"300 K": [0.015, 0.15, 1.5, 11], "600 K": [0.011, 0.11, 1.1, 8.1], "900 K": [0.0077, 0.076, 0.75, 6.1]}}, "undoped_seebeck_coefficient_microvolt_per_K": {"900 K": -578}, "undoped_seebeck_coefficient_with_scattering_by_density_of_states_microvolt_per_K": {"900 K": -859}, "undoped_seebeck_coefficient_by_axis_microvolt_per_K": {"a": {"900 K": -576}, "c": {"900 K": -582}}, "undoped_conductivity_over_relaxation_time_1e18_per_ohm_m_s": {"900 K": 0.0006}, "undoped_conductivity_over_relaxation_time_by_axis_1e18_per_ohm_m_s": {"a": {"900 K": 0.00075}, "c": {"900 K": 0.00032}}, "undoped_carriers_of_each_sign_per_cm3": {"900 K": 6800000000000000.0}, "fermi_level_below_the_valence_band_top_eV": {"300 K": [-0.12, -0.05, 0.01, 0.13], "600 K": [-0.3, -0.18, -0.05, 0.09], "900 K": [-0.51, -0.33, -0.15, 0.05]}, "conductivity_mass_in_electron_masses": {"300 K": [1.2, 1.2, 1.2, 1.5], "600 K": [1.5, 1.5, 1.5, 1.8], "900 K": [1.9, 1.9, 1.9, 2.2]}, "seebeck_mass_in_electron_masses": {"300 K": [2.3, 2.3, 2.3, 3.1], "600 K": [2.8, 2.8, 2.8, 3.2], "900 K": [3.0, 3.0, 3.0, 3.1]}, "highest_power_factor_over_relaxation_time_1e10_W_per_m_K2_s": {"300 K": 14, "600 K": 37, "900 K": 51}, "doping_at_that_power_factor_per_cm3": {"300 K": 1e+21, "600 K": 1e+21, "900 K": 1e+21}, "seebeck_coefficient_at_that_power_factor_microvolt_per_K": {"300 K": 88, "600 K": 155, "900 K": 196}, "with_a_coefficient_of_at_least_100_microvolt_per_K": {"highest_power_factor_over_relaxation_time_1e10_W_per_m_K2_s": {"300 K": 14}, "doping_at_that_power_factor_per_cm3": {"300 K": 7e+20}, "seebeck_coefficient_at_that_power_factor_microvolt_per_K": {"300 K": 100}}, "gap_of_these_bands_eV": 1.55}, "structure": {"cell": {"a": 3.94, "c": 9.119}, "sites": [["Pr", "1a", 0, 0, 0], ["Bi", "2h", 0.5, 0.5, 0.282], ["O", "4i", 0, 0.5, 0.1642], ["Cl", "1b", 0, 0, 0.5]], "relaxed_in": "r²SCAN", "starting_structure": "a measured one from the Crystallography Open Database"}, "ground_state": {"method": "r²SCAN", "program": "our DFT code", "energy_above_hull_meV_per_atom": 0, "magnetic_order_without_4f_moments": "none"}, "notes_on_the_results": {"notes": ["The bands have a gap of 1.55 eV, against a gap of 1.69 eV without spin–orbit coupling. The 4f electrons of Pr are held in the core. That leaves out their moments, which would scatter the carriers, and their levels, which may lie in the gap and trap them.", "Within 0.3 eV of their top, the valence bands have maxima at R (2 valleys) and at M (one valley, 0.14 eV lower). Valleys with a barrier of under 15 meV between them count as one.", "The undoped values hang on the gap, and the coefficient above all on the assumption that electrons and holes have the same relaxation time. At 900 K they hold only for a perfect crystal, since a real one's defects can outnumber so few carriers. At 900 K the coefficient can be tens of μV/K off, since the sums count no state over 18 kT from the Fermi level. At 300 and 600 K the gap is too wide for the sums to give them.", "The highest power factor is sought among the dopings of 10¹⁷ to 10²¹ per cm³ that give the coefficient the carriers' own sign, and leave the Fermi level within 0.5 eV of the gap. At 300, 600 and 900 K it is still rising at one of those limits. At 300 K its coefficient is under 100 μV/K in size, so the carriers' own conduction of heat would leave a poor thermoelectric.", "The remaining notes are on the crystal's structure and ground state.", "The ground state's band edges weren't searched for again with spin–orbit coupling, so its gap with that may be too wide."]}, "run_times": {"this_property": ["VASP, r²SCAN single point, 2 runs (8 atoms): 57 s (32 k-points, light settings) and 1.8 min (144 k-points) on 4 vCPUs (AMD EPYC).", "VASP, r²SCAN single point with band energies (8 atoms, 64 k-points, bands at 84 k-points): 3.8 min on 4 vCPUs (AMD EPYC).", "VASP, r²SCAN+SOC single point with band energies, 3 runs (8 atoms, 64 k-points): from 6.6 min (bands at 51 k-points) to 13 min (bands at 122 k-points) on 16 vCPUs (AMD EPYC), summing to 27 min.", "BoltzTraP2, band interpolation and Boltzmann transport (8 atoms, 6 bands, 173 irreducible k-points): 5 s on 4 vCPUs (AMD EPYC).", "BoltzTraP2, band interpolation and search for valleys (8 atoms, 6 bands, 173 irreducible k-points): 3 s on 4 vCPUs (AMD EPYC).", "Together these used 7.6 vCPU-hours."]}}